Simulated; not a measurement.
{"formula": "PdCuAg", "space_group": "Cmcm", "property": "Bader charges", "method": {"name": "r²SCAN, with Bader's analysis of the density", "program": "our DFT code", "known_error": "In our tests on over 100 crystals, our DFT code's and VASP's mean charges of an element differed by 0.01 e in the median, and by about 0.3 e at most, in perchlorates, where our DFT code's match a calculation with all the electrons."}, "notes": ["A Bader charge is not an oxidation state: in a salt it's usually smaller, and in an alloy it also counts how the atoms share the space.", "Our own script averages the atoms' charges, and gives any maximum of the density on a bond between two like atoms of a non-metal or metalloid to those atoms.", "Electrons between the atoms, as in an electride, count as an atom's unless the density has a maximum there."], "values": {"mean_charges_e": {"Pd": -0.26, "Cu": 0.19, "Ag": 0.07}, "mean_basin_volumes_Å3": {"Pd": 16.5, "Cu": 11.4, "Ag": 15.9}}, "structure": {"cell": {"a": 2.753, "b": 15.605, "c": 4.08}, "sites": [["Pd", "4c", 0, 0.1065, 0.25], ["Cu", "4c", 0, 0.4592, 0.25], ["Ag", "4c", 0, 0.2944, 0.25]], "relaxed_in": "r²SCAN", "starting_structure": "a calculated one from the Alexandria database"}, "ground_state": {"method": "r²SCAN", "program": "our DFT code", "energy_above_hull_meV_per_atom": 49, "magnetic_order": "none"}, "run_times": {"this_property": ["Our DFT code, r²SCAN single point with Bader charges (6 atoms, 960 k-points): 42 s on 4 vCPUs (Intel Xeon)."]}}